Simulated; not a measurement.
{"formula": "Sr2CrCl6", "space_group": "P2_1/c", "property": "refractive index and optical absorption", "method": {"name": "r²SCAN+U+rVV10 by independent particles, moved to HSE06's gap, without excitons, local fields, phonons or spin–orbit coupling", "program": "dft", "known_error": "We have no test on magnets, and in our tests on 54 other crystals with direct gaps over 1.2 eV, it missed the refractive index measured below the gap by 3% on average."}, "notes": ["The onsets share the error of HSE06's gap. In our tests on 44 magnetic insulators of 3d metals, HSE06 missed the measured gap, mostly an edge of absorption, by 0.7 eV on average, and was usually too wide.", "The remaining notes are on the crystal's structure and ground state.", "In our tests on five chlorides and bromides, the gap in r²SCAN with a U was up to 1.5 eV too narrow.", "r²SCAN+U+rVV10 can choose the wrong magnetic order, or give one to a crystal that really has none."], "caution": "Some of these results are doubtful; see the notes after them.", "structure": {"cell": {"a": 6.33, "b": 7.773, "c": 10.987, "beta": 123.94}, "sites": [["Sr", "4e", 0.2857, 0.1145, 0.7409], ["Cr", "2a", 0, 0, 0], ["Cl", "4e", 0.1393, 0.0282, 0.25], ["Cl", "4e", 0.2223, 0.6831, 0.0583], ["Cl", "4e", 0.3736, 0.1573, 0.0516]], "relaxed_in": "r²SCAN+U+rVV10 (U = 1 eV on Cr)", "starting_structure": "a calculated one from the Alexandria database"}, "values": {"refractive_index_at_long_wavelengths": 1.74, "electronic_permittivity": 3.04, "refractive_index_at_589_nm": 1.77, "refractive_index_at_589_nm_by_polarisation": {"at 5° from a": 1.76, "along b": 1.77, "nearly perpendicular to the ab plane": 1.78}, "birefringence_at_long_wavelengths": 0.019, "birefringence_at_589_nm": 0.021, "abbe_number": 46, "onset_of_direct_absorption_at_1_per_μm_eV": 3.4, "onset_above_band_gap_eV": 0.06, "onset_of_direct_absorption_at_10_per_μm_eV": 6.01, "direct_absorption_at_589_nm_per_μm": 0, "efficiency_of_an_ideal_solar_cell_0.5_μm_thick_by_direct_absorption_percent": 0.6}, "ground_state": {"method": "r²SCAN+U+rVV10", "program": "dft", "energy_above_hull_meV_per_atom": 1, "magnetic_order": "ferromagnetic", "kind_of_order_is_decided_in_this_method": false}, "notes_on_the_results": {"notes": ["Every transition is moved up by 1.70 eV, which makes the least direct gap 3.34 eV, as in HSE06. That is also its band gap.", "The transition across r²SCAN+U+rVV10's least direct gap, at Γ, is forbidden or nearly so: its Kane energy 2|p|²/m is under 0.01 eV. No transition at that point up to 3.0 eV higher has a mean Kane energy of 1 eV.", "The polarisations' onsets lie close together: their spread, from where one reaches 1 per μm to where all do, is 0.06 eV.", "Up to 10 eV, the mean ε₂, smoothed by 0.1 eV, has a peak of 0.79 at 7.1 eV.", "The shift exceeds the gap that it corrects, so the strength of the absorption near the edge is uncertain. Where that absorption is strong, the index is uncertain too, even at long wavelengths. In a magnet one shift for all transitions is crude, and those within an ion's own shell, which colour many such crystals, are missing.", "The remaining notes are on the crystal's structure and ground state.", "The magnetic order is undecided, since the lowest states are too close to rank with confidence.", "The gap depends on the order: in r²SCAN+U+rVV10 and on the same k-points, another state, with opposed spins and no net moment, has a gap that is 0.05 eV wider."]}, "run_times": {"this_property": ["HSE06 single point with band energies (18 atoms, 16 k-points, bands at 2 k-points, spin-polarised): 65 s on 16 vCPUs (Intel Xeon).", "r²SCAN+U+rVV10 single point with independent-particle optics (18 atoms, 80 k-points, 40-point k-mesh for the optics, 192 bands, k·p interpolation between the k-points, spin-polarised): 71 s on 16 vCPUs (Intel Xeon).", "r²SCAN+U+rVV10 single point with independent-particle optics (18 atoms, 80 k-points, 1 k-point for the optics, 62 empty bands, spin-polarised): 92 s on 16 vCPUs (Intel Xeon).", "Together these used 61 vCPU-minutes."]}}